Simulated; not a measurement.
{"title": "Ordered monolayers of R–SH (R = pentafluorophenyl) on bare monoclinic WO₃(001)", "method": "Plane-wave PAW DFT in VASP 6.6.1, at 0 K with no vibrations. rev-vdW-DF2 relaxed the structures, and r²SCAN+rVV10, optB88-vdW and BEEF-vdW are single points on those. The three vdW-DFs use VASP's recommended PAW datasets at 500 eV, and r²SCAN+rVV10 harder ones at 600 eV. The single points have real-space projectors, a dipole correction and on a metal a finer mesh of k-points than the relaxations. Smearing is Gaussian, of 0.15 eV on a metal and otherwise 0.03, and energies are extrapolated to none. At each density, rigid molecules with extended chains were packed from random starts, the learned potential PET-MAD-S with D3 relaxed and varied the best of those, and DFT relaxed the lowest few. The free molecule is the lowest of up to four conformers, with its chain extended. A second search on the potential began from the lowest arrangements of the heads and their protons that it had found with ethyl tails.", "known_errors": "This kind of calculation missed our marks against measured monolayers, each of which was compared at its measured density, or else at the one with the lowest energy per molecule. For 33 layers the change of work function was off by 0.5 to 0.6 eV (69 to 87%, by the functional), mostly too negative, which is about as poor as guessing one value. Only 8 of those were measured from a clean face, and there rev-vdW-DF2 was off by 0.4 eV (56%). The tilts of 22 were off by 23° (109%), mostly too large. The thicknesses of 13 were off by 18%, and the densities of 18 by 19%, both mostly too small. The energies are unchecked. A second, harder search of 55 random layers found a packing over 0.1 eV lower for 3 of them, by up to 0.3 eV (16%). It moved their changes of work function, which depend strongly on the packing, by about 0.14 eV (12%) on average, and by up to 1.6 eV. Finer k-points moved 16 layers' energies by at most 0.02 eV (0.3% on average). The layer is a perfect crystal with at most three molecules in its cell, on a flat face. So small a cell can space the heads unevenly, which overstates a layer's crowding. A real layer has disordered chains, domains and pinholes, and may rebuild the face, as thiolates do on Cu, Ag and Au by binding adatoms. The search started from the stated form of the head, with acidic protons free to move, so another form may be lower. No barrier to forming the layer, or to its falling apart, was calculated. The energies leave out the entropy that a gas loses on binding, and any solvent, so they don't by themselves say which density forms. ", "face": {"name": "bare monoclinic WO₃(001)", "made": "The slab was cut from the bulk crystal, with 4 layers of octahedra, of which the lowest 2 are held. Half of the outer W keep their upright O. Its back is bare and relaxed. It keeps the lattice constants of r²SCAN+rVV10, and was relaxed again in each layer's own cell.", "caveat": "The crystal's relaxed lattice is up to 2.5% from the measured one (Acta Cryst. B 25, 1420), and the slab's W planes lie 3 to 4% further apart than in that relaxed crystal."}, "molecule": {"formula": "C₆HF₅S", "smiles": "Sc1c(F)c(F)c(F)c(F)c1F", "R": "pentafluorophenyl"}, "equation": "R–SH → RS* + H*", "notation": "* marks what is on the face, and a negative energy is downhill from the clean face and the gas. The H* is on one of the face's anions. A tilt is from the face's normal, and the thickness runs from the clean face's highest atom to each molecule's highest, both other than H, and is averaged over the cell's molecules. The change of work function is that of the vacuum level over the face, against that under the slab. It leaves out band bending.", "layers": [{"molecules_per_nm²": 3.69, "area_per_molecule_Å²": 27.1, "molecules_in_the_cell": 2, "k_points": "2×2", "energy_of_the_equation_per_molecule_eV": {"rev-vdW-DF2": -0.91, "r²SCAN+rVV10": -1.07, "optB88-vdW": -1.2, "BEEF-vdW": -0.63}, "energy_per_area_in_rev-vdW-DF2_eV_per_nm²": -3.3, "change_of_work_function_eV": {"rev-vdW-DF2": -0.21, "r²SCAN+rVV10": -0.24, "optB88-vdW": -0.19, "BEEF-vdW": -0.15}, "tilt_of_each_tail_degrees": [34, 35], "thickness_Å": 5.3, "each_molecule's_bonds_to_the_face_Å": ["S–W 3.07", "S–W 3.00"], "packings_relaxed_with_the_potential": 347, "DFT's_other_packings_above_it_eV_per_molecule": [0.01, 0.03], "doubts": ["Some of these results are doubtful; see the notes after them."], "notes_on_the_results": {"doubts": ["Protons moved as it relaxed. In each cell the molecules have given none to the face, where by the equation they give 2. The values are of the relaxed structure."]}}, {"molecules_per_nm²": 1.84, "area_per_molecule_Å²": 54.2, "molecules_in_the_cell": 1, "k_points": "2×2", "energy_of_the_equation_per_molecule_eV": {"rev-vdW-DF2": -0.91, "r²SCAN+rVV10": -1.05, "optB88-vdW": -1.14, "BEEF-vdW": -0.59}, "energy_per_area_in_rev-vdW-DF2_eV_per_nm²": -1.7, "change_of_work_function_eV": {"rev-vdW-DF2": -0.43, "r²SCAN+rVV10": -0.42, "optB88-vdW": -0.42, "BEEF-vdW": -0.4}, "tilt_of_each_tail_degrees": [57], "thickness_Å": 3.7, "each_molecule's_bonds_to_the_face_Å": ["S–W 2.98"], "packings_relaxed_with_the_potential": 185, "DFT's_other_packings_above_it_eV_per_molecule": [0.01, 0.1], "doubts": ["Some of these results are doubtful; see the notes after them."], "notes_on_the_results": {"doubts": ["Protons moved as it relaxed. In each cell the molecules have given none to the face, where by the equation they give 1. The values are of the relaxed structure."]}}], "between_the_densities": {"molecules_per_nm²_with_the_lowest_energy_per_molecule": {"rev-vdW-DF2": 1.84, "r²SCAN+rVV10": 3.69, "optB88-vdW": 3.69, "BEEF-vdW": 3.69}, "one_density_is_within_0.05_eV_of_the_lowest_in_every_method": true, "energy_of_each_added_molecule_eV": {"from 1.84 to 3.69 per nm²": {"rev-vdW-DF2": -0.9, "r²SCAN+rVV10": -1.1, "optB88-vdW": -1.3, "BEEF-vdW": -0.7}}, "note": "An added molecule's energy is a small difference between two layers, which magnifies their errors several times."}, "structure_of_one_layer": {"molecules_per_nm²": 3.69, "cell_Å": [[5.187, 5.208, 0.0], [-5.229, 5.208, 0.0], [0.0, 0.0, 42.0]], "atoms_Å": ["O -0.80 6.32 1.00 held", "O -1.10 1.44 1.01 held", "O 2.88 4.85 2.70 held", "O -2.56 7.49 2.78 held", "O -4.86 5.13 2.78 held", "W 4.05 6.33 2.66 held", "W -1.08 6.26 2.66 held", "O -2.29 4.81 2.75 held", "O 0.05 7.77 3.19 held", "W -3.74 3.76 3.41 held", "W 1.56 3.66 3.41 held", "O 0.37 5.11 3.17 held", "O 2.63 7.51 3.17 held", "O 0.11 2.53 3.24 held", "O 4.07 5.95 4.96 held", "O -1.42 6.23 4.98 held", "O 1.92 3.69 5.10 held", "O -3.69 4.07 5.10 held", "O 0.40 7.39 6.67 held", "O -2.21 2.54 6.73 held", "O 0.05 4.71 6.72 held", "W -1.01 6.20 6.66 held", "W -1.07 1.10 6.66 held", "O 0.46 2.13 6.73 held", "O 2.63 5.15 7.22 held", "W 1.60 3.62 7.29 held", "W -3.71 3.69 7.29 held", "O -0.02 9.96 7.22 held", "O -2.19 7.70 7.23 held", "O -2.53 5.11 7.28 held", "O -0.68 6.24 8.86 held", "O -0.98 1.37 8.87 held", "O 1.51 8.46 9.00", "O 1.21 3.58 9.01", "O 3.12 4.65 10.57", "O -2.56 7.26 10.65", "O -4.64 5.12 10.66", "W 4.22 6.16 10.59", "W -1.03 6.18 10.59", "O -2.04 4.61 10.64", "O 0.02 7.74 11.13", "W 1.59 8.76 11.18", "W 1.59 3.59 11.18", "O 0.55 5.15 11.12", "O 2.68 7.23 11.12", "O 0.08 2.48 11.21", "O 4.22 5.76 12.77", "O -1.35 6.09 12.78", "O 1.99 3.58 12.90", "O -3.52 3.89 12.91", "O 0.56 7.20 14.53", "O -1.97 2.42 14.64", "O 0.14 4.58 14.66", "W -0.95 6.12 14.49", "W 4.30 6.08 14.50", "O 0.64 1.94 14.62", "O 2.76 5.08 15.10", "W 1.69 3.51 15.16", "W 1.68 8.71 15.14", "O 0.11 9.79 15.07", "O -1.99 7.61 15.08", "O -2.40 5.03 15.17", "O 1.66 8.27 16.81", "O 1.34 3.44 16.85", "S -0.76 5.78 17.54", "C -0.09 6.71 18.88", "C 0.94 6.26 19.70", "F 1.59 5.10 19.41", "C 1.31 6.94 20.86", "F 2.33 6.49 21.62", "C 0.65 8.12 21.21", "F 1.02 8.80 22.31", "C -0.39 8.58 20.41", "F -1.06 9.70 20.76", "C -0.73 7.89 19.26", "F -1.77 8.33 18.51", "S -1.21 0.95 17.48", "C -0.27 1.64 18.80", "C -0.73 2.67 19.63", "F -1.89 3.30 19.34", "C -0.04 3.05 20.78", "F -0.49 4.06 21.54", "C 1.14 2.39 21.13", "F 1.83 2.77 22.22", "C 1.61 1.36 20.33", "F 2.73 0.69 20.68", "C 0.92 1.01 19.17", "F 1.37 -0.02 18.42", "H -2.20 1.89 17.49", "H 5.38 10.01 17.56"]}, "run_times": ["rev-vdW-DF2 relaxation of a molecule in VASP, with the learned potential PET-MAD-S choosing the steps (13 atoms): 239 s on 32 vCPUs (AMD EPYC).", "single points of a molecule in VASP, in rev-vdW-DF2, optB88-vdW, BEEF-vdW (13 atoms): 351 s on 32 vCPUs (AMD EPYC).", "single points of a molecule in VASP, in r²SCAN+rVV10 (13 atoms): 213 s on 32 vCPUs (AMD EPYC).", "search over packings with the learned potential PET-MAD-S and D3, 6 runs (82 to 90 atoms): 503 to 1,049 s each on 32 vCPUs (AMD EPYC, Intel Xeon).", "rev-vdW-DF2 relaxation in VASP, with the learned potential PET-MAD-S choosing the steps, 9 runs (64 to 90 atoms): 776 to 6,306 s each on 32 vCPUs (AMD EPYC, Intel Xeon).", "single points in VASP, in rev-vdW-DF2, optB88-vdW, BEEF-vdW, 3 runs (64 to 90 atoms): 479 to 627 s each on 32 vCPUs (AMD EPYC, Intel Xeon).", "single points in VASP, in r²SCAN+rVV10, 3 runs (64 to 90 atoms): 677 to 976 s each on 32 vCPUs (AMD EPYC, Intel Xeon).", "single points in VASP, in rev-vdW-DF2, with spin, 2 runs (77 to 90 atoms): 359 to 488 s each on 32 vCPUs (AMD EPYC, Intel Xeon).", "search over packings with the learned potential PET-MAD-S and D3, 6 runs (73 to 77 atoms): 320 to 513 s each on 16 vCPUs (AMD EPYC, Intel Xeon)."]}